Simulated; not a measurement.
{"series": "Pairs of H in oxygen vacancies in amorphous Ga₂O₃", "what_changes": "the site, named by the metals about the O that was taken out", "about": "These values are gathered from the members' own records, and the series may have further members that aren't given here. A pair of members is compared in the methods that have both. The methods disagree on it if two put it in opposite orders, each by more than any stated margin, and it's otherwise too close to tell if one is within that margin. Signs are counted likewise. A percentage is null where the mean size is within the margin. Agreement between methods doesn't show that they're right.", "quantities": [{"quantity": "the level (+2/0) from the conduction edge, in eV", "methods_and_checks": ["Plane-wave PAW DFT, in periodic amorphous cells of about 72 metal atoms that a learned potential quenched and r²SCAN relaxed. r²SCAN found the structures, and the hybrids are single points there. DD-PBE0 has 1/ε∞ of exact exchange, and HISS is a double range-separated hybrid. \"HSE06, relaxed\" is no single point, but has each structure converged again in HSE06. At each charge DFT relaxed starting structures about the site, and for a full shell that stayed there a learned potential proposed more. The lowest form at the site was taken, which needn't be the lowest in the cell. Where hops were searched, it then settled, step by step, into any lower minimum that it reaches with its electrons kept, either over less than 0.2 eV or, if that minimum is no hop away, by a way no higher than its lowest hop. Values are for the settled form unless they say otherwise. At charge 0 only forms with both H on metals were searched, and others may lie lower. At +2, which was searched less widely, the pair is H₂, or one H on metal with a hydroxyl near it. A formation energy has the Fermi level at the conduction edge, counts O from ½O₂ and H from ½H₂ at rest, and has Kumagai and Oba's correction for a charge's images. A level (q/q′) is the Fermi level at which those charges tie. Levels are counted from the same method's conduction edge in the perfect cell, with its atoms at rest, so a negative one is in the gap and a positive one in the band. A site that has no such form, as one that traps nothing, has no value. From each method's conduction edge, 29 levels lay on average 0.57 eV higher in r²SCAN than in the RPA with G₀W₀'s edge, and 0.40 higher in HSE06 (19 and 14% of G₀W₀'s gap). DD-PBE0's and HISS's differed from the RPA's by 2 and 5% of it (root mean squares), though their gaps are 17% wider. In a larger sample r²SCAN's offset from the RPA was about 60% greater in Ga₂O₃ than in In-rich films, and HSE06's 35% (from seven and eight levels), so both probably understate a fall in levels with Ga. Shallow forms may ionise in a larger cell, and are commonest in films with little Ga. We found no measured thermodynamic level or formation energy of this defect in an amorphous film, so those and their trends with composition are unchecked. HSE06's gap of amorphous InGaZnO₄ is 21% under measured ones, and DD-PBE0's and HISS's are 8 to 9% over."], "members": [{"member": "cell 1, site 108 (Ga3)", "r²SCAN": -0.1, "HSE06": -0.35, "DD-PBE0": -0.91, "HISS": -0.8, "HSE06, relaxed": -0.37}, {"member": "cell 2, site 148 (Ga3)", "r²SCAN": -0.02, "HSE06": -0.23, "DD-PBE0": -0.76, "HISS": -0.6, "HSE06, relaxed": -0.26}, {"member": "cell 3, site 104 (Ga3)", "r²SCAN": 0.11, "HSE06": -0.09, "DD-PBE0": -0.61, "HISS": -0.47, "HSE06, relaxed": -0.12}, {"member": "cell 4, site 93 (Ga4)", "r²SCAN": -0.01, "HSE06": -0.22, "DD-PBE0": -0.75, "HISS": -0.59, "HSE06, relaxed": -0.24}, {"member": "cell 5, site 136 (Ga3)", "r²SCAN": 0.16, "HSE06": -0.1, "DD-PBE0": -0.67, "HISS": -0.57, "HSE06, relaxed": -0.13}, {"member": "cell 6, site 126 (Ga3)", "r²SCAN": 0.03, "HSE06": -0.21, "DD-PBE0": -0.75, "HISS": -0.59, "HSE06, relaxed": -0.25}, {"member": "cell 7, site 179 (Ga3)", "r²SCAN": -0.07, "HSE06": -0.28, "DD-PBE0": -0.82, "HISS": -0.73, "HSE06, relaxed": -0.3}, {"member": "cell 8, site 156 (Ga3)", "r²SCAN": 0.1, "HSE06": -0.18, "DD-PBE0": -0.76, "HISS": -0.72, "HSE06, relaxed": -0.2}], "agreement": {"margin": 0.05, "all methods": {"on_each_member's_sign": {"agree": 2, "disagree": 3, "too_close_to_tell": 3}, "on_each_pair's_order": {"agree": 13, "disagree": 3, "too_close_to_tell": 12}}, "HSE06 against r²SCAN": {"on_each_member's_sign": {"agree": 2, "disagree": 3, "too_close_to_tell": 3}, "on_each_pair's_order": {"agree": 18, "disagree": 0, "too_close_to_tell": 10}, "mean_difference": -0.233, "mean_absolute_difference_as_percent_of_the_mean_size": 310.0, "mean_absolute_difference_in_changes_between_members_as_percent_of_their_mean_size": 30.8}, "DD-PBE0 against r²SCAN": {"on_each_member's_sign": {"agree": 2, "disagree": 3, "too_close_to_tell": 3}, "on_each_pair's_order": {"agree": 18, "disagree": 0, "too_close_to_tell": 10}, "mean_difference": -0.779, "mean_absolute_difference_as_percent_of_the_mean_size": 1038.3, "mean_absolute_difference_in_changes_between_members_as_percent_of_their_mean_size": 53.5}, "HISS against r²SCAN": {"on_each_member's_sign": {"agree": 2, "disagree": 3, "too_close_to_tell": 3}, "on_each_pair's_order": {"agree": 14, "disagree": 3, "too_close_to_tell": 11}, "mean_difference": -0.659, "mean_absolute_difference_as_percent_of_the_mean_size": 878.3, "mean_absolute_difference_in_changes_between_members_as_percent_of_their_mean_size": 90.7}, "HSE06, relaxed against r²SCAN": {"on_each_member's_sign": {"agree": 2, "disagree": 3, "too_close_to_tell": 3}, "on_each_pair's_order": {"agree": 18, "disagree": 0, "too_close_to_tell": 10}, "mean_difference": -0.259, "mean_absolute_difference_as_percent_of_the_mean_size": 345.0, "mean_absolute_difference_in_changes_between_members_as_percent_of_their_mean_size": 31.1}}}, {"quantity": "the level (+2/0) from the conduction edge once each charge has made the most downhill of its lowest few hops, if any, in eV", "methods_and_checks": ["Plane-wave PAW DFT, in periodic amorphous cells of about 72 metal atoms that a learned potential quenched and r²SCAN relaxed. r²SCAN found the structures, and the hybrids are single points there. DD-PBE0 has 1/ε∞ of exact exchange, and HISS is a double range-separated hybrid. \"HSE06, relaxed\" is no single point, but has each structure converged again in HSE06. At each charge DFT relaxed starting structures about the site, and for a full shell that stayed there a learned potential proposed more. The lowest form at the site was taken, which needn't be the lowest in the cell. Where hops were searched, it then settled, step by step, into any lower minimum that it reaches with its electrons kept, either over less than 0.2 eV or, if that minimum is no hop away, by a way no higher than its lowest hop. Values are for the settled form unless they say otherwise. At charge 0 only forms with both H on metals were searched, and others may lie lower. At +2, which was searched less widely, the pair is H₂, or one H on metal with a hydroxyl near it. A formation energy has the Fermi level at the conduction edge, counts O from ½O₂ and H from ½H₂ at rest, and has Kumagai and Oba's correction for a charge's images. A level (q/q′) is the Fermi level at which those charges tie. Levels are counted from the same method's conduction edge in the perfect cell, with its atoms at rest, so a negative one is in the gap and a positive one in the band. A site that has no such form, as one that traps nothing, has no value. From each method's conduction edge, 29 levels lay on average 0.57 eV higher in r²SCAN than in the RPA with G₀W₀'s edge, and 0.40 higher in HSE06 (19 and 14% of G₀W₀'s gap). DD-PBE0's and HISS's differed from the RPA's by 2 and 5% of it (root mean squares), though their gaps are 17% wider. In a larger sample r²SCAN's offset from the RPA was about 60% greater in Ga₂O₃ than in In-rich films, and HSE06's 35% (from seven and eight levels), so both probably understate a fall in levels with Ga. Shallow forms may ionise in a larger cell, and are commonest in films with little Ga. We found no measured thermodynamic level or formation energy of this defect in an amorphous film, so those and their trends with composition are unchecked. HSE06's gap of amorphous InGaZnO₄ is 21% under measured ones, and DD-PBE0's and HISS's are 8 to 9% over."], "members": [{"member": "cell 1, site 108 (Ga3)", "r²SCAN": -0.17, "HSE06": -0.45, "DD-PBE0": -0.99, "HISS": -0.84, "HSE06, relaxed": -0.48}, {"member": "cell 2, site 148 (Ga3)", "r²SCAN": -0.02, "HSE06": -0.23, "DD-PBE0": -0.76, "HISS": -0.6, "HSE06, relaxed": -0.26}, {"member": "cell 3, site 104 (Ga3)", "r²SCAN": -0.06, "HSE06": -0.28, "DD-PBE0": -0.83, "HISS": -0.72, "HSE06, relaxed": -0.31}, {"member": "cell 4, site 93 (Ga4)", "r²SCAN": -0.1, "HSE06": -0.33, "DD-PBE0": -0.84, "HISS": -0.66, "HSE06, relaxed": -0.35}, {"member": "cell 5, site 136 (Ga3)", "r²SCAN": 0.11, "HSE06": -0.12, "DD-PBE0": -0.67, "HISS": -0.54, "HSE06, relaxed": -0.15}, {"member": "cell 6, site 126 (Ga3)", "r²SCAN": 0.03, "HSE06": -0.21, "DD-PBE0": -0.75, "HISS": -0.59, "HSE06, relaxed": -0.25}, {"member": "cell 7, site 179 (Ga3)", "r²SCAN": -0.23, "HSE06": -0.49, "DD-PBE0": -1.02, "HISS": -0.91, "HSE06, relaxed": -0.51}, {"member": "cell 8, site 156 (Ga3)", "r²SCAN": -0.09, "HSE06": -0.34, "DD-PBE0": -0.9, "HISS": -0.83, "HSE06, relaxed": -0.37}], "agreement": {"margin": 0.05, "all methods": {"on_each_member's_sign": {"agree": 5, "disagree": 1, "too_close_to_tell": 2}, "on_each_pair's_order": {"agree": 20, "disagree": 0, "too_close_to_tell": 8}}, "HSE06 against r²SCAN": {"on_each_member's_sign": {"agree": 5, "disagree": 1, "too_close_to_tell": 2}, "on_each_pair's_order": {"agree": 22, "disagree": 0, "too_close_to_tell": 6}, "mean_difference": -0.24, "mean_absolute_difference_as_percent_of_the_mean_size": 237.0, "mean_absolute_difference_in_changes_between_members_as_percent_of_their_mean_size": 20.8}, "DD-PBE0 against r²SCAN": {"on_each_member's_sign": {"agree": 5, "disagree": 1, "too_close_to_tell": 2}, "on_each_pair's_order": {"agree": 22, "disagree": 0, "too_close_to_tell": 6}, "mean_difference": -0.779, "mean_absolute_difference_as_percent_of_the_mean_size": 769.1, "mean_absolute_difference_in_changes_between_members_as_percent_of_their_mean_size": 26.6}, "HISS against r²SCAN": {"on_each_member's_sign": {"agree": 5, "disagree": 1, "too_close_to_tell": 2}, "on_each_pair's_order": {"agree": 21, "disagree": 0, "too_close_to_tell": 7}, "mean_difference": -0.645, "mean_absolute_difference_as_percent_of_the_mean_size": 637.0, "mean_absolute_difference_in_changes_between_members_as_percent_of_their_mean_size": 52.6}, "HSE06, relaxed against r²SCAN": {"on_each_member's_sign": {"agree": 5, "disagree": 1, "too_close_to_tell": 2}, "on_each_pair's_order": {"agree": 22, "disagree": 0, "too_close_to_tell": 6}, "mean_difference": -0.269, "mean_absolute_difference_as_percent_of_the_mean_size": 265.4, "mean_absolute_difference_in_changes_between_members_as_percent_of_their_mean_size": 20.5}}}, {"quantity": "the formation energy at charge +2, in eV", "methods_and_checks": ["Plane-wave PAW DFT, in periodic amorphous cells of about 72 metal atoms that a learned potential quenched and r²SCAN relaxed. r²SCAN found the structures, and the hybrids are single points there. DD-PBE0 has 1/ε∞ of exact exchange, and HISS is a double range-separated hybrid. \"HSE06, relaxed\" is no single point, but has each structure converged again in HSE06. At each charge DFT relaxed starting structures about the site, and for a full shell that stayed there a learned potential proposed more. The lowest form at the site was taken, which needn't be the lowest in the cell. Where hops were searched, it then settled, step by step, into any lower minimum that it reaches with its electrons kept, either over less than 0.2 eV or, if that minimum is no hop away, by a way no higher than its lowest hop. Values are for the settled form unless they say otherwise. At charge 0 only forms with both H on metals were searched, and others may lie lower. At +2, which was searched less widely, the pair is H₂, or one H on metal with a hydroxyl near it. A formation energy has the Fermi level at the conduction edge, counts O from ½O₂ and H from ½H₂ at rest, and has Kumagai and Oba's correction for a charge's images. A level (q/q′) is the Fermi level at which those charges tie. Levels are counted from the same method's conduction edge in the perfect cell, with its atoms at rest, so a negative one is in the gap and a positive one in the band. A site that has no such form, as one that traps nothing, has no value. From each method's conduction edge, 29 levels lay on average 0.57 eV higher in r²SCAN than in the RPA with G₀W₀'s edge, and 0.40 higher in HSE06 (19 and 14% of G₀W₀'s gap). DD-PBE0's and HISS's differed from the RPA's by 2 and 5% of it (root mean squares), though their gaps are 17% wider. In a larger sample r²SCAN's offset from the RPA was about 60% greater in Ga₂O₃ than in In-rich films, and HSE06's 35% (from seven and eight levels), so both probably understate a fall in levels with Ga. Shallow forms may ionise in a larger cell, and are commonest in films with little Ga. We found no measured thermodynamic level or formation energy of this defect in an amorphous film, so those and their trends with composition are unchecked. HSE06's gap of amorphous InGaZnO₄ is 21% under measured ones, and DD-PBE0's and HISS's are 8 to 9% over."], "members": [{"member": "cell 1, site 108 (Ga3)", "r²SCAN": 4.37, "HSE06": 4.81, "DD-PBE0": 6.0, "HISS": 6.02, "HSE06, relaxed": 4.86}, {"member": "cell 2, site 148 (Ga3)", "r²SCAN": 4.9, "HSE06": 5.34, "DD-PBE0": 6.51, "HISS": 6.54, "HSE06, relaxed": 5.38}, {"member": "cell 3, site 104 (Ga3)", "r²SCAN": 4.46, "HSE06": 4.79, "DD-PBE0": 5.9, "HISS": 5.86, "HSE06, relaxed": 4.84}, {"member": "cell 4, site 93 (Ga4)", "r²SCAN": 4.25, "HSE06": 4.53, "DD-PBE0": 5.59, "HISS": 5.39, "HSE06, relaxed": 4.56}, {"member": "cell 5, site 136 (Ga3)", "r²SCAN": 4.38, "HSE06": 4.74, "DD-PBE0": 5.86, "HISS": 5.83, "HSE06, relaxed": 4.79}, {"member": "cell 6, site 126 (Ga3)", "r²SCAN": 4.33, "HSE06": 4.73, "DD-PBE0": 5.87, "HISS": 5.78, "HSE06, relaxed": 4.85}, {"member": "cell 7, site 179 (Ga3)", "r²SCAN": 4.71, "HSE06": 5.08, "DD-PBE0": 6.23, "HISS": 6.27, "HSE06, relaxed": 5.11}, {"member": "cell 8, site 156 (Ga3)", "r²SCAN": 4.51, "HSE06": 4.96, "DD-PBE0": 6.15, "HISS": 6.18, "HSE06, relaxed": 5.01}], "agreement": {"margin": 0.05, "all methods": {"on_each_member's_sign": {"agree": 8, "disagree": 0}, "on_each_pair's_order": {"agree": 21, "disagree": 1, "too_close_to_tell": 6}}, "HSE06 against r²SCAN": {"on_each_member's_sign": {"agree": 8, "disagree": 0}, "on_each_pair's_order": {"agree": 22, "disagree": 0, "too_close_to_tell": 6}, "mean_difference": 0.384, "mean_absolute_difference_as_percent_of_the_mean_size": 8.5, "mean_absolute_difference_in_changes_between_members_as_percent_of_their_mean_size": 28.9}, "DD-PBE0 against r²SCAN": {"on_each_member's_sign": {"agree": 8, "disagree": 0}, "on_each_pair's_order": {"agree": 21, "disagree": 1, "too_close_to_tell": 6}, "mean_difference": 1.53, "mean_absolute_difference_as_percent_of_the_mean_size": 34.0, "mean_absolute_difference_in_changes_between_members_as_percent_of_their_mean_size": 49.8}, "HISS against r²SCAN": {"on_each_member's_sign": {"agree": 8, "disagree": 0}, "on_each_pair's_order": {"agree": 22, "disagree": 1, "too_close_to_tell": 5}, "mean_difference": 1.49, "mean_absolute_difference_as_percent_of_the_mean_size": 33.3, "mean_absolute_difference_in_changes_between_members_as_percent_of_their_mean_size": 81.2}, "HSE06, relaxed against r²SCAN": {"on_each_member's_sign": {"agree": 8, "disagree": 0}, "on_each_pair's_order": {"agree": 21, "disagree": 0, "too_close_to_tell": 7}, "mean_difference": 0.436, "mean_absolute_difference_as_percent_of_the_mean_size": 9.7, "mean_absolute_difference_in_changes_between_members_as_percent_of_their_mean_size": 34.7}}}, {"quantity": "the formation energy at charge 0, in eV", "methods_and_checks": ["Plane-wave PAW DFT, in periodic amorphous cells of about 72 metal atoms that a learned potential quenched and r²SCAN relaxed. r²SCAN found the structures, and the hybrids are single points there. DD-PBE0 has 1/ε∞ of exact exchange, and HISS is a double range-separated hybrid. \"HSE06, relaxed\" is no single point, but has each structure converged again in HSE06. At each charge DFT relaxed starting structures about the site, and for a full shell that stayed there a learned potential proposed more. The lowest form at the site was taken, which needn't be the lowest in the cell. Where hops were searched, it then settled, step by step, into any lower minimum that it reaches with its electrons kept, either over less than 0.2 eV or, if that minimum is no hop away, by a way no higher than its lowest hop. Values are for the settled form unless they say otherwise. At charge 0 only forms with both H on metals were searched, and others may lie lower. At +2, which was searched less widely, the pair is H₂, or one H on metal with a hydroxyl near it. A formation energy has the Fermi level at the conduction edge, counts O from ½O₂ and H from ½H₂ at rest, and has Kumagai and Oba's correction for a charge's images. A level (q/q′) is the Fermi level at which those charges tie. Levels are counted from the same method's conduction edge in the perfect cell, with its atoms at rest, so a negative one is in the gap and a positive one in the band. A site that has no such form, as one that traps nothing, has no value. From each method's conduction edge, 29 levels lay on average 0.57 eV higher in r²SCAN than in the RPA with G₀W₀'s edge, and 0.40 higher in HSE06 (19 and 14% of G₀W₀'s gap). DD-PBE0's and HISS's differed from the RPA's by 2 and 5% of it (root mean squares), though their gaps are 17% wider. In a larger sample r²SCAN's offset from the RPA was about 60% greater in Ga₂O₃ than in In-rich films, and HSE06's 35% (from seven and eight levels), so both probably understate a fall in levels with Ga. Shallow forms may ionise in a larger cell, and are commonest in films with little Ga. We found no measured thermodynamic level or formation energy of this defect in an amorphous film, so those and their trends with composition are unchecked. HSE06's gap of amorphous InGaZnO₄ is 21% under measured ones, and DD-PBE0's and HISS's are 8 to 9% over."], "members": [{"member": "cell 1, site 108 (Ga3)", "r²SCAN": 4.17, "HSE06": 4.12, "DD-PBE0": 4.19, "HISS": 4.42, "HSE06, relaxed": 4.12}, {"member": "cell 2, site 148 (Ga3)", "r²SCAN": 4.87, "HSE06": 4.87, "DD-PBE0": 4.99, "HISS": 5.34, "HSE06, relaxed": 4.86}, {"member": "cell 3, site 104 (Ga3)", "r²SCAN": 4.69, "HSE06": 4.6, "DD-PBE0": 4.68, "HISS": 4.92, "HSE06, relaxed": 4.6}, {"member": "cell 4, site 93 (Ga4)", "r²SCAN": 4.23, "HSE06": 4.09, "DD-PBE0": 4.1, "HISS": 4.2, "HSE06, relaxed": 4.09}, {"member": "cell 5, site 136 (Ga3)", "r²SCAN": 4.71, "HSE06": 4.54, "DD-PBE0": 4.53, "HISS": 4.7, "HSE06, relaxed": 4.53}, {"member": "cell 6, site 126 (Ga3)", "r²SCAN": 4.38, "HSE06": 4.32, "DD-PBE0": 4.38, "HISS": 4.6, "HSE06, relaxed": 4.34}, {"member": "cell 7, site 179 (Ga3)", "r²SCAN": 4.57, "HSE06": 4.52, "DD-PBE0": 4.58, "HISS": 4.81, "HSE06, relaxed": 4.51}, {"member": "cell 8, site 156 (Ga3)", "r²SCAN": 4.71, "HSE06": 4.61, "DD-PBE0": 4.64, "HISS": 4.75, "HSE06, relaxed": 4.61}], "agreement": {"margin": 0.05, "all methods": {"on_each_member's_sign": {"agree": 8, "disagree": 0}, "on_each_pair's_order": {"agree": 22, "disagree": 3, "too_close_to_tell": 3}}, "HSE06 against r²SCAN": {"on_each_member's_sign": {"agree": 8, "disagree": 0}, "on_each_pair's_order": {"agree": 23, "disagree": 0, "too_close_to_tell": 5}, "mean_difference": -0.0825, "mean_absolute_difference_as_percent_of_the_mean_size": 1.8, "mean_absolute_difference_in_changes_between_members_as_percent_of_their_mean_size": 21.6}, "DD-PBE0 against r²SCAN": {"on_each_member's_sign": {"agree": 8, "disagree": 0}, "on_each_pair's_order": {"agree": 23, "disagree": 1, "too_close_to_tell": 4}, "mean_difference": -0.03, "mean_absolute_difference_as_percent_of_the_mean_size": 1.5, "mean_absolute_difference_in_changes_between_members_as_percent_of_their_mean_size": 36.9}, "HISS against r²SCAN": {"on_each_member's_sign": {"agree": 8, "disagree": 0}, "on_each_pair's_order": {"agree": 22, "disagree": 3, "too_close_to_tell": 3}, "mean_difference": 0.176, "mean_absolute_difference_as_percent_of_the_mean_size": 4.1, "mean_absolute_difference_in_changes_between_members_as_percent_of_their_mean_size": 64.3}, "HSE06, relaxed against r²SCAN": {"on_each_member's_sign": {"agree": 8, "disagree": 0}, "on_each_pair's_order": {"agree": 23, "disagree": 0, "too_close_to_tell": 5}, "mean_difference": -0.0838, "mean_absolute_difference_as_percent_of_the_mean_size": 1.8, "mean_absolute_difference_in_changes_between_members_as_percent_of_their_mean_size": 22.2}}}, {"quantity": "the energy of filling the same site's vacancy from H₂, from charge 0 to 0, for each H and with electrons at the conduction edge, in eV", "methods_and_checks": ["Plane-wave PAW DFT, in periodic amorphous cells of about 72 metal atoms that a learned potential quenched and r²SCAN relaxed. r²SCAN found the structures, and the hybrids are single points there. DD-PBE0 has 1/ε∞ of exact exchange, and HISS is a double range-separated hybrid. \"HSE06, relaxed\" is no single point, but has each structure converged again in HSE06. At each charge DFT relaxed starting structures about the site, and for a full shell that stayed there a learned potential proposed more. The lowest form at the site was taken, which needn't be the lowest in the cell. Where hops were searched, it then settled, step by step, into any lower minimum that it reaches with its electrons kept, either over less than 0.2 eV or, if that minimum is no hop away, by a way no higher than its lowest hop. Values are for the settled form unless they say otherwise. At charge 0 only forms with both H on metals were searched, and others may lie lower. At +2, which was searched less widely, the pair is H₂, or one H on metal with a hydroxyl near it. A formation energy has the Fermi level at the conduction edge, counts O from ½O₂ and H from ½H₂ at rest, and has Kumagai and Oba's correction for a charge's images. A level (q/q′) is the Fermi level at which those charges tie. Levels are counted from the same method's conduction edge in the perfect cell, with its atoms at rest, so a negative one is in the gap and a positive one in the band. A site that has no such form, as one that traps nothing, has no value. From each method's conduction edge, 29 levels lay on average 0.57 eV higher in r²SCAN than in the RPA with G₀W₀'s edge, and 0.40 higher in HSE06 (19 and 14% of G₀W₀'s gap). DD-PBE0's and HISS's differed from the RPA's by 2 and 5% of it (root mean squares), though their gaps are 17% wider. In a larger sample r²SCAN's offset from the RPA was about 60% greater in Ga₂O₃ than in In-rich films, and HSE06's 35% (from seven and eight levels), so both probably understate a fall in levels with Ga. Shallow forms may ionise in a larger cell, and are commonest in films with little Ga. We found no measured thermodynamic level or formation energy of this defect in an amorphous film, so those and their trends with composition are unchecked. HSE06's gap of amorphous InGaZnO₄ is 21% under measured ones, and DD-PBE0's and HISS's are 8 to 9% over."], "members": [{"member": "cell 1, site 108 (Ga3)", "r²SCAN": 0.22, "HSE06": 0.26, "DD-PBE0": 0.23, "HISS": 0.18, "HSE06, relaxed": 0.27}, {"member": "cell 2, site 148 (Ga3)", "r²SCAN": 0.16, "HSE06": 0.3, "DD-PBE0": 0.33, "HISS": 0.4, "HSE06, relaxed": 0.3}, {"member": "cell 3, site 104 (Ga3)", "r²SCAN": 0.23, "HSE06": 0.26, "DD-PBE0": 0.22, "HISS": 0.16, "HSE06, relaxed": 0.26}, {"member": "cell 4, site 93 (Ga4)", "r²SCAN": 0.2, "HSE06": 0.22, "DD-PBE0": 0.16, "HISS": 0.07, "HSE06, relaxed": 0.21}, {"member": "cell 5, site 136 (Ga3)", "r²SCAN": 0.17, "HSE06": 0.2, "DD-PBE0": 0.15, "HISS": 0.09, "HSE06, relaxed": 0.19}, {"member": "cell 6, site 126 (Ga3)", "r²SCAN": 0.36, "HSE06": 0.4, "DD-PBE0": 0.36, "HISS": 0.32, "HSE06, relaxed": 0.4}, {"member": "cell 8, site 156 (Ga3)", "r²SCAN": 0.17, "HSE06": 0.24, "DD-PBE0": 0.22, "HISS": 0.18, "HSE06, relaxed": 0.24}], "agreement": {"margin": 0.05, "all methods": {"on_each_member's_sign": {"agree": 7, "disagree": 0}, "on_each_pair's_order": {"agree": 6, "disagree": 3, "too_close_to_tell": 12}}, "HSE06 against r²SCAN": {"on_each_member's_sign": {"agree": 7, "disagree": 0}, "on_each_pair's_order": {"agree": 7, "disagree": 0, "too_close_to_tell": 14}, "mean_difference": 0.0529, "mean_absolute_difference_as_percent_of_the_mean_size": 24.5, "mean_absolute_difference_in_changes_between_members_as_percent_of_their_mean_size": 58.4}, "DD-PBE0 against r²SCAN": {"on_each_member's_sign": {"agree": 7, "disagree": 0}, "on_each_pair's_order": {"agree": 6, "disagree": 2, "too_close_to_tell": 13}, "mean_difference": 0.0229, "mean_absolute_difference_as_percent_of_the_mean_size": 19.9, "mean_absolute_difference_in_changes_between_members_as_percent_of_their_mean_size": 102.6}, "HISS against r²SCAN": {"on_each_member's_sign": {"agree": 7, "disagree": 0}, "on_each_pair's_order": {"agree": 6, "disagree": 3, "too_close_to_tell": 12}, "mean_difference": -0.0157, "mean_absolute_difference_as_percent_of_the_mean_size": 40.4, "mean_absolute_difference_in_changes_between_members_as_percent_of_their_mean_size": 171.4}, "HSE06, relaxed against r²SCAN": {"on_each_member's_sign": {"agree": 7, "disagree": 0}, "on_each_pair's_order": {"agree": 7, "disagree": 0, "too_close_to_tell": 14}, "mean_difference": 0.0514, "mean_absolute_difference_as_percent_of_the_mean_size": 23.8, "mean_absolute_difference_in_changes_between_members_as_percent_of_their_mean_size": 66.2}}}, {"quantity": "the energy of filling the same site's vacancy from H₂, from charge +2 to 0, for each H and with electrons at the conduction edge, in eV", "methods_and_checks": ["Plane-wave PAW DFT, in periodic amorphous cells of about 72 metal atoms that a learned potential quenched and r²SCAN relaxed. r²SCAN found the structures, and the hybrids are single points there. DD-PBE0 has 1/ε∞ of exact exchange, and HISS is a double range-separated hybrid. \"HSE06, relaxed\" is no single point, but has each structure converged again in HSE06. At each charge DFT relaxed starting structures about the site, and for a full shell that stayed there a learned potential proposed more. The lowest form at the site was taken, which needn't be the lowest in the cell. Where hops were searched, it then settled, step by step, into any lower minimum that it reaches with its electrons kept, either over less than 0.2 eV or, if that minimum is no hop away, by a way no higher than its lowest hop. Values are for the settled form unless they say otherwise. At charge 0 only forms with both H on metals were searched, and others may lie lower. At +2, which was searched less widely, the pair is H₂, or one H on metal with a hydroxyl near it. A formation energy has the Fermi level at the conduction edge, counts O from ½O₂ and H from ½H₂ at rest, and has Kumagai and Oba's correction for a charge's images. A level (q/q′) is the Fermi level at which those charges tie. Levels are counted from the same method's conduction edge in the perfect cell, with its atoms at rest, so a negative one is in the gap and a positive one in the band. A site that has no such form, as one that traps nothing, has no value. From each method's conduction edge, 29 levels lay on average 0.57 eV higher in r²SCAN than in the RPA with G₀W₀'s edge, and 0.40 higher in HSE06 (19 and 14% of G₀W₀'s gap). DD-PBE0's and HISS's differed from the RPA's by 2 and 5% of it (root mean squares), though their gaps are 17% wider. In a larger sample r²SCAN's offset from the RPA was about 60% greater in Ga₂O₃ than in In-rich films, and HSE06's 35% (from seven and eight levels), so both probably understate a fall in levels with Ga. Shallow forms may ionise in a larger cell, and are commonest in films with little Ga. We found no measured thermodynamic level or formation energy of this defect in an amorphous film, so those and their trends with composition are unchecked. HSE06's gap of amorphous InGaZnO₄ is 21% under measured ones, and DD-PBE0's and HISS's are 8 to 9% over."], "members": [{"member": "cell 1, site 108 (Ga3)", "r²SCAN": -1.03, "HSE06": -1.26, "DD-PBE0": -1.84, "HISS": -1.76, "HSE06, relaxed": -1.28}, {"member": "cell 2, site 148 (Ga3)", "r²SCAN": -0.98, "HSE06": -1.12, "DD-PBE0": -1.61, "HISS": -1.41, "HSE06, relaxed": -1.14}, {"member": "cell 3, site 104 (Ga3)", "r²SCAN": -0.13, "HSE06": -0.32, "DD-PBE0": -0.86, "HISS": -0.7, "HSE06, relaxed": -0.34}, {"member": "cell 4, site 93 (Ga4)", "r²SCAN": -0.21, "HSE06": -0.39, "DD-PBE0": -0.91, "HISS": -0.74, "HSE06, relaxed": -0.41}, {"member": "cell 5, site 136 (Ga3)", "r²SCAN": -0.23, "HSE06": -0.48, "DD-PBE0": -1.08, "HISS": -1.04, "HSE06, relaxed": -0.51}, {"member": "cell 6, site 126 (Ga3)", "r²SCAN": -0.77, "HSE06": -0.95, "DD-PBE0": -1.48, "HISS": -1.33, "HSE06, relaxed": -1.0}, {"member": "cell 8, site 156 (Ga3)", "r²SCAN": -0.16, "HSE06": -0.38, "DD-PBE0": -0.94, "HISS": -0.86, "HSE06, relaxed": -0.4}], "agreement": {"margin": 0.05, "all methods": {"on_each_member's_sign": {"agree": 7, "disagree": 0}, "on_each_pair's_order": {"agree": 16, "disagree": 0, "too_close_to_tell": 5}}, "HSE06 against r²SCAN": {"on_each_member's_sign": {"agree": 7, "disagree": 0}, "on_each_pair's_order": {"agree": 17, "disagree": 0, "too_close_to_tell": 4}, "mean_difference": -0.199, "mean_absolute_difference_as_percent_of_the_mean_size": 39.6, "mean_absolute_difference_in_changes_between_members_as_percent_of_their_mean_size": 9.6}, "DD-PBE0 against r²SCAN": {"on_each_member's_sign": {"agree": 7, "disagree": 0}, "on_each_pair's_order": {"agree": 16, "disagree": 0, "too_close_to_tell": 5}, "mean_difference": -0.744, "mean_absolute_difference_as_percent_of_the_mean_size": 148.4, "mean_absolute_difference_in_changes_between_members_as_percent_of_their_mean_size": 19.4}, "HISS against r²SCAN": {"on_each_member's_sign": {"agree": 7, "disagree": 0}, "on_each_pair's_order": {"agree": 16, "disagree": 0, "too_close_to_tell": 5}, "mean_difference": -0.619, "mean_absolute_difference_as_percent_of_the_mean_size": 123.4, "mean_absolute_difference_in_changes_between_members_as_percent_of_their_mean_size": 34.3}, "HSE06, relaxed against r²SCAN": {"on_each_member's_sign": {"agree": 7, "disagree": 0}, "on_each_pair's_order": {"agree": 17, "disagree": 0, "too_close_to_tell": 4}, "mean_difference": -0.224, "mean_absolute_difference_as_percent_of_the_mean_size": 44.7, "mean_absolute_difference_in_changes_between_members_as_percent_of_their_mean_size": 10.0}}}, {"quantity": "the barrier of the lowest hop found at charge 0 (from two H on metals to H₂), in eV", "methods_and_checks": ["Plane-wave PAW DFT, in periodic amorphous cells of about 72 metal atoms that a learned potential quenched and r²SCAN relaxed. r²SCAN found the structures, and the hybrids are single points there. DD-PBE0 has 1/ε∞ of exact exchange, and HISS is a double range-separated hybrid. \"HSE06, relaxed\" is no single point, but has each structure converged again in HSE06. At each charge DFT relaxed starting structures about the site, and for a full shell that stayed there a learned potential proposed more. The lowest form at the site was taken, which needn't be the lowest in the cell. Where hops were searched, it then settled, step by step, into any lower minimum that it reaches with its electrons kept, either over less than 0.2 eV or, if that minimum is no hop away, by a way no higher than its lowest hop. Values are for the settled form unless they say otherwise. At charge 0 only forms with both H on metals were searched, and others may lie lower. At +2, which was searched less widely, the pair is H₂, or one H on metal with a hydroxyl near it. A hop moves an O or H by over 1.5 Å to another site, or changes what an H is bonded to. It keeps any trapped electrons at every minimum and saddle on its way, and in r²SCAN has a barrier back of at least 0.15 eV. Its barrier is r²SCAN's highest saddle over the start, with no zero-point energy or correction for images. Where it has several, those within 0.1 eV of that one were tested too, and some lower ones, as where its prefactor is large. Its rate adds the waiting time over any of them that lengthens the wait by a quarter or more in some method. An untested one may still be the slowest. A rate is along that one way, and counts no time in any minimum but the start. A hop's end may fall further. A single hop may be undone, so these aren't the activation energies of diffusion. A hop is a site's lowest of its sort in r²SCAN, even where the defect would sooner ionise. A site has no value where none of that sort was converged, and may have none where its search suggests a lower one, so those that have one needn't be typical. Nor has it one in a method in which the hop is shallow, with a filled level at its start or a counted saddle over the conduction edge or within 0.3 eV of it. Against the RPA at the same structures, 36 barriers of defects with H were on average 12% lower in r²SCAN, and 7 to 8% in HSE06 and DD-PBE0, while HISS's scattered by 12%. For 24 of bare vacancies, the root mean square difference was 5% in HSE06 and DD-PBE0, 10% in r²SCAN and 14% in HISS. Converged again in cells eight times as large, in r²SCAN at the lower cutoff, 61 barriers moved by 0.10 eV (root mean square; 12% of their mean), and most where the defect rearranges the film widely. Nine more had saddles whose filled level lay over r²SCAN's conduction edge or within 0.3 eV of it, and at least four of those ionised. Even with their electrons kept at the defect, the nine fell by 25% on average (17% in HSE06 at those structures), and two by over 75%. We found no measured barrier or rate that is known to be this defect's, so these values are unchecked. Models of films' anneals and transistors' drift that were built on like calculations have missed their tests against measurements."], "members": [{"member": "cell 1, site 108 (Ga3)", "r²SCAN": 1.03, "HSE06": 1.08, "DD-PBE0": 1.15, "HISS": 1.29, "HSE06, relaxed": 1.08}, {"member": "cell 2, site 148 (Ga3)", "r²SCAN": 1.22, "HSE06": 1.24, "DD-PBE0": 1.29, "HISS": 1.36, "HSE06, relaxed": 1.24}, {"member": "cell 3, site 104 (Ga3)", "r²SCAN": 1.63, "HSE06": 1.74, "DD-PBE0": 1.85, "HISS": 2.03, "HSE06, relaxed": 1.74}, {"member": "cell 4, site 93 (Ga4)", "r²SCAN": 1.55, "HSE06": 1.66, "DD-PBE0": 1.78, "HISS": 1.99, "HSE06, relaxed": 1.67}, {"member": "cell 5, site 136 (Ga3)", "r²SCAN": 1.26, "HSE06": 1.33, "DD-PBE0": 1.41, "HISS": 1.52, "HSE06, relaxed": 1.34}, {"member": "cell 6, site 126 (Ga3)", "r²SCAN": 1.38, "HSE06": 1.39, "DD-PBE0": 1.42, "HISS": 1.41, "HSE06, relaxed": 1.38}, {"member": "cell 7, site 179 (Ga3)", "r²SCAN": 1.22, "HSE06": 1.34, "DD-PBE0": 1.44, "HISS": 1.58, "HSE06, relaxed": 1.35}, {"member": "cell 8, site 156 (Ga3)", "r²SCAN": 1.51, "HSE06": 1.56, "DD-PBE0": 1.61, "HISS": 1.76, "HSE06, relaxed": 1.56}], "agreement": {"margin": 0.05, "all methods": {"on_each_member's_sign": {"agree": 8, "disagree": 0}, "on_each_pair's_order": {"agree": 20, "disagree": 2, "too_close_to_tell": 6}}, "HSE06 against r²SCAN": {"on_each_member's_sign": {"agree": 8, "disagree": 0}, "on_each_pair's_order": {"agree": 23, "disagree": 0, "too_close_to_tell": 5}, "mean_difference": 0.0675, "mean_absolute_difference_as_percent_of_the_mean_size": 5.0, "mean_absolute_difference_in_changes_between_members_as_percent_of_their_mean_size": 20.8}, "DD-PBE0 against r²SCAN": {"on_each_member's_sign": {"agree": 8, "disagree": 0}, "on_each_pair's_order": {"agree": 22, "disagree": 0, "too_close_to_tell": 6}, "mean_difference": 0.144, "mean_absolute_difference_as_percent_of_the_mean_size": 10.6, "mean_absolute_difference_in_changes_between_members_as_percent_of_their_mean_size": 36.1}, "HISS against r²SCAN": {"on_each_member's_sign": {"agree": 8, "disagree": 0}, "on_each_pair's_order": {"agree": 20, "disagree": 2, "too_close_to_tell": 6}, "mean_difference": 0.268, "mean_absolute_difference_as_percent_of_the_mean_size": 19.8, "mean_absolute_difference_in_changes_between_members_as_percent_of_their_mean_size": 65.8}, "HSE06, relaxed against r²SCAN": {"on_each_member's_sign": {"agree": 8, "disagree": 0}, "on_each_pair's_order": {"agree": 22, "disagree": 0, "too_close_to_tell": 6}, "mean_difference": 0.07, "mean_absolute_difference_as_percent_of_the_mean_size": 5.2, "mean_absolute_difference_in_changes_between_members_as_percent_of_their_mean_size": 23.7}}}, {"quantity": "the barrier of the lowest hop found at charge 0 (H moves among the metals), in eV", "methods_and_checks": ["Plane-wave PAW DFT, in periodic amorphous cells of about 72 metal atoms that a learned potential quenched and r²SCAN relaxed. r²SCAN found the structures, and the hybrids are single points there. DD-PBE0 has 1/ε∞ of exact exchange, and HISS is a double range-separated hybrid. \"HSE06, relaxed\" is no single point, but has each structure converged again in HSE06. At each charge DFT relaxed starting structures about the site, and for a full shell that stayed there a learned potential proposed more. The lowest form at the site was taken, which needn't be the lowest in the cell. Where hops were searched, it then settled, step by step, into any lower minimum that it reaches with its electrons kept, either over less than 0.2 eV or, if that minimum is no hop away, by a way no higher than its lowest hop. Values are for the settled form unless they say otherwise. At charge 0 only forms with both H on metals were searched, and others may lie lower. At +2, which was searched less widely, the pair is H₂, or one H on metal with a hydroxyl near it. A hop moves an O or H by over 1.5 Å to another site, or changes what an H is bonded to. It keeps any trapped electrons at every minimum and saddle on its way, and in r²SCAN has a barrier back of at least 0.15 eV. Its barrier is r²SCAN's highest saddle over the start, with no zero-point energy or correction for images. Where it has several, those within 0.1 eV of that one were tested too, and some lower ones, as where its prefactor is large. Its rate adds the waiting time over any of them that lengthens the wait by a quarter or more in some method. An untested one may still be the slowest. A rate is along that one way, and counts no time in any minimum but the start. A hop's end may fall further. A single hop may be undone, so these aren't the activation energies of diffusion. A hop is a site's lowest of its sort in r²SCAN, even where the defect would sooner ionise. A site has no value where none of that sort was converged, and may have none where its search suggests a lower one, so those that have one needn't be typical. Nor has it one in a method in which the hop is shallow, with a filled level at its start or a counted saddle over the conduction edge or within 0.3 eV of it. Against the RPA at the same structures, 36 barriers of defects with H were on average 12% lower in r²SCAN, and 7 to 8% in HSE06 and DD-PBE0, while HISS's scattered by 12%. For 24 of bare vacancies, the root mean square difference was 5% in HSE06 and DD-PBE0, 10% in r²SCAN and 14% in HISS. Converged again in cells eight times as large, in r²SCAN at the lower cutoff, 61 barriers moved by 0.10 eV (root mean square; 12% of their mean), and most where the defect rearranges the film widely. Nine more had saddles whose filled level lay over r²SCAN's conduction edge or within 0.3 eV of it, and at least four of those ionised. Even with their electrons kept at the defect, the nine fell by 25% on average (17% in HSE06 at those structures), and two by over 75%. We found no measured barrier or rate that is known to be this defect's, so these values are unchecked. Models of films' anneals and transistors' drift that were built on like calculations have missed their tests against measurements."], "members": [{"member": "cell 1, site 108 (Ga3)", "r²SCAN": 1.13, "HSE06": 1.09, "DD-PBE0": 1.07, "HISS": 1.06, "HSE06, relaxed": 1.09}, {"member": "cell 2, site 148 (Ga3)", "r²SCAN": 1.07, "HSE06": 0.97, "DD-PBE0": 0.94, "HISS": 0.88, "HSE06, relaxed": 0.97}, {"member": "cell 3, site 104 (Ga3)", "r²SCAN": 0.94, "HSE06": 1.0, "DD-PBE0": 1.03, "HISS": 1.1, "HSE06, relaxed": 0.99}, {"member": "cell 4, site 93 (Ga4)", "r²SCAN": 0.35, "HSE06": 0.46, "DD-PBE0": 0.52, "HISS": 0.64, "HSE06, relaxed": 0.46}, {"member": "cell 5, site 136 (Ga3)", "r²SCAN": 0.66, "HSE06": 0.73, "DD-PBE0": 0.78, "HISS": 0.87, "HSE06, relaxed": 0.75}, {"member": "cell 6, site 126 (Ga3)", "r²SCAN": 0.66, "HSE06": 0.6, "DD-PBE0": 0.58, "HISS": 0.53, "HSE06, relaxed": 0.59}, {"member": "cell 7, site 179 (Ga3)", "r²SCAN": 1.72, "HSE06": 1.6, "DD-PBE0": 1.53, "HISS": 1.42, "HSE06, relaxed": 1.61}, {"member": "cell 8, site 156 (Ga3)", "r²SCAN": 0.53, "HSE06": 0.55, "DD-PBE0": 0.58, "HISS": 0.68, "HSE06, relaxed": 0.55}], "agreement": {"margin": 0.05, "all methods": {"on_each_member's_sign": {"agree": 8, "disagree": 0}, "on_each_pair's_order": {"agree": 21, "disagree": 3, "too_close_to_tell": 4}}, "HSE06 against r²SCAN": {"on_each_member's_sign": {"agree": 8, "disagree": 0}, "on_each_pair's_order": {"agree": 25, "disagree": 0, "too_close_to_tell": 3}, "mean_difference": -0.0075, "mean_absolute_difference_as_percent_of_the_mean_size": 8.2, "mean_absolute_difference_in_changes_between_members_as_percent_of_their_mean_size": 20.4}, "DD-PBE0 against r²SCAN": {"on_each_member's_sign": {"agree": 8, "disagree": 0}, "on_each_pair's_order": {"agree": 24, "disagree": 1, "too_close_to_tell": 3}, "mean_difference": -0.00375, "mean_absolute_difference_as_percent_of_the_mean_size": 12.6, "mean_absolute_difference_in_changes_between_members_as_percent_of_their_mean_size": 31.1}, "HISS against r²SCAN": {"on_each_member's_sign": {"agree": 8, "disagree": 0}, "on_each_pair's_order": {"agree": 21, "disagree": 3, "too_close_to_tell": 4}, "mean_difference": 0.015, "mean_absolute_difference_as_percent_of_the_mean_size": 21.2, "mean_absolute_difference_in_changes_between_members_as_percent_of_their_mean_size": 51.2}, "HSE06, relaxed against r²SCAN": {"on_each_member's_sign": {"agree": 8, "disagree": 0}, "on_each_pair's_order": {"agree": 25, "disagree": 0, "too_close_to_tell": 3}, "mean_difference": -0.00625, "mean_absolute_difference_as_percent_of_the_mean_size": 8.4, "mean_absolute_difference_in_changes_between_members_as_percent_of_their_mean_size": 20.6}}}, {"quantity": "the barrier of the lowest hop found at charge 0 (from two H on metals to one H on metal and a hydroxyl), in eV", "methods_and_checks": ["Plane-wave PAW DFT, in periodic amorphous cells of about 72 metal atoms that a learned potential quenched and r²SCAN relaxed. r²SCAN found the structures, and the hybrids are single points there. DD-PBE0 has 1/ε∞ of exact exchange, and HISS is a double range-separated hybrid. \"HSE06, relaxed\" is no single point, but has each structure converged again in HSE06. At each charge DFT relaxed starting structures about the site, and for a full shell that stayed there a learned potential proposed more. The lowest form at the site was taken, which needn't be the lowest in the cell. Where hops were searched, it then settled, step by step, into any lower minimum that it reaches with its electrons kept, either over less than 0.2 eV or, if that minimum is no hop away, by a way no higher than its lowest hop. Values are for the settled form unless they say otherwise. At charge 0 only forms with both H on metals were searched, and others may lie lower. At +2, which was searched less widely, the pair is H₂, or one H on metal with a hydroxyl near it. A hop moves an O or H by over 1.5 Å to another site, or changes what an H is bonded to. It keeps any trapped electrons at every minimum and saddle on its way, and in r²SCAN has a barrier back of at least 0.15 eV. Its barrier is r²SCAN's highest saddle over the start, with no zero-point energy or correction for images. Where it has several, those within 0.1 eV of that one were tested too, and some lower ones, as where its prefactor is large. Its rate adds the waiting time over any of them that lengthens the wait by a quarter or more in some method. An untested one may still be the slowest. A rate is along that one way, and counts no time in any minimum but the start. A hop's end may fall further. A single hop may be undone, so these aren't the activation energies of diffusion. A hop is a site's lowest of its sort in r²SCAN, even where the defect would sooner ionise. A site has no value where none of that sort was converged, and may have none where its search suggests a lower one, so those that have one needn't be typical. Nor has it one in a method in which the hop is shallow, with a filled level at its start or a counted saddle over the conduction edge or within 0.3 eV of it. Against the RPA at the same structures, 36 barriers of defects with H were on average 12% lower in r²SCAN, and 7 to 8% in HSE06 and DD-PBE0, while HISS's scattered by 12%. For 24 of bare vacancies, the root mean square difference was 5% in HSE06 and DD-PBE0, 10% in r²SCAN and 14% in HISS. Converged again in cells eight times as large, in r²SCAN at the lower cutoff, 61 barriers moved by 0.10 eV (root mean square; 12% of their mean), and most where the defect rearranges the film widely. Nine more had saddles whose filled level lay over r²SCAN's conduction edge or within 0.3 eV of it, and at least four of those ionised. Even with their electrons kept at the defect, the nine fell by 25% on average (17% in HSE06 at those structures), and two by over 75%. We found no measured barrier or rate that is known to be this defect's, so these values are unchecked. Models of films' anneals and transistors' drift that were built on like calculations have missed their tests against measurements."], "members": [{"member": "cell 1, site 108 (Ga3)", "r²SCAN": 1.28, "HSE06": 1.3, "DD-PBE0": 1.36, "HISS": 1.49, "HSE06, relaxed": 1.3}, {"member": "cell 2, site 148 (Ga3)", "r²SCAN": 1.6, "HSE06": 1.57, "DD-PBE0": 1.59, "HISS": 1.61, "HSE06, relaxed": 1.57}, {"member": "cell 3, site 104 (Ga3)", "r²SCAN": 0.78, "HSE06": 0.78, "DD-PBE0": 0.81, "HISS": 0.88, "HSE06, relaxed": 0.79}, {"member": "cell 4, site 93 (Ga4)", "r²SCAN": 1.23, "HSE06": 1.3, "DD-PBE0": 1.38, "HISS": 1.52, "HSE06, relaxed": 1.3}, {"member": "cell 5, site 136 (Ga3)", "r²SCAN": 1.32, "HSE06": 1.36, "DD-PBE0": 1.43, "HISS": 1.54, "HSE06, relaxed": 1.37}, {"member": "cell 7, site 179 (Ga3)", "r²SCAN": 1.75, "HSE06": 1.78, "DD-PBE0": 1.81, "HISS": 1.88, "HSE06, relaxed": 1.77}, {"member": "cell 8, site 156 (Ga3)", "r²SCAN": 1.12, "HSE06": 1.13, "DD-PBE0": 1.2, "HISS": 1.3, "HSE06, relaxed": 1.14}], "agreement": {"margin": 0.05, "all methods": {"on_each_member's_sign": {"agree": 7, "disagree": 0}, "on_each_pair's_order": {"agree": 18, "disagree": 0, "too_close_to_tell": 3}}, "HSE06 against r²SCAN": {"on_each_member's_sign": {"agree": 7, "disagree": 0}, "on_each_pair's_order": {"agree": 19, "disagree": 0, "too_close_to_tell": 2}, "mean_difference": 0.02, "mean_absolute_difference_as_percent_of_the_mean_size": 2.2, "mean_absolute_difference_in_changes_between_members_as_percent_of_their_mean_size": 10.1}, "DD-PBE0 against r²SCAN": {"on_each_member's_sign": {"agree": 7, "disagree": 0}, "on_each_pair's_order": {"agree": 18, "disagree": 0, "too_close_to_tell": 3}, "mean_difference": 0.0714, "mean_absolute_difference_as_percent_of_the_mean_size": 5.7, "mean_absolute_difference_in_changes_between_members_as_percent_of_their_mean_size": 16.7}, "HISS against r²SCAN": {"on_each_member's_sign": {"agree": 7, "disagree": 0}, "on_each_pair's_order": {"agree": 18, "disagree": 0, "too_close_to_tell": 3}, "mean_difference": 0.163, "mean_absolute_difference_as_percent_of_the_mean_size": 12.6, "mean_absolute_difference_in_changes_between_members_as_percent_of_their_mean_size": 29.3}, "HSE06, relaxed against r²SCAN": {"on_each_member's_sign": {"agree": 7, "disagree": 0}, "on_each_pair's_order": {"agree": 19, "disagree": 0, "too_close_to_tell": 2}, "mean_difference": 0.0229, "mean_absolute_difference_as_percent_of_the_mean_size": 2.4, "mean_absolute_difference_in_changes_between_members_as_percent_of_their_mean_size": 9.6}}}]}